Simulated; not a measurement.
{"film": "amorphous In–Ga–Zn oxide (In:Ga:Zn = 4:1:1)", "defect": "one added H", "method": "Plane-wave PAW DFT in VASP 6.6.1, with the potentials In_d, Ga_d_GW, Zn, O and H, at 450 eV, in a periodic amorphous cell of about 72 metal atoms, made self-consistent at the one k-point (¼, ¼, ¼). Each run begins with a rough one in PBEsol, which in a charged cell gives a BRMIX warning, as it starts from neutral atoms. Every run is a single point at a structure that r²SCAN relaxed in our DFT code, in a cell that a learned potential had quenched. A defect's structure is a minimum from a search about one site. It needn't be the lowest there, nor its charge the stable one. The cell has one defect for about 100 O, and a uniform background cancels any charge. Its O are matched to the perfect film's by the least movement, which also names any vacant site, and a distance from the defect is from the nearest of that site and its H. r²SCAN and LAK are meta-GGAs, and HSE06 is a screened hybrid. A quadrupole coupling, as NMR sees it, is C_Q = eQV_zz/h, where V_zz is the largest principal value in size of the electric field gradient at the nucleus, with the atoms at rest and no spin. η is that tensor's asymmetry, from 0 to 1, and near 1 the sign of C_Q means little. Q is 2.85783 for ²H, −25.58 for ¹⁷O, 772 for ¹¹⁵In, 107 for ⁷¹Ga and 122 for ⁶⁷Zn, in mb (Pyykkö, Mol. Phys. 116, 1328, 2018), the last good to 8%. The cores are frozen, so their polarisation is left out. The atoms described are any H, any hydroxyl's O, the nearest metal to any H on metal and, where electrons are trapped, the nearby metal or pair of metals whose spheres gain most s electrons in r²SCAN. Beside an H, those must also match the metals that hold the electrons in our DFT code. If that leaves no O or no metal, the most changed one is added, which is that within 4 Å whose 1s level the defect moves most, up or down. In, Ga and Zn count as bonded to O within 2.65, 2.35 and 2.5 Å, and to H within 2.45, 2.2 and 2.25, and H to O within 1.3.", "film's_making": "The film is modelled by 7 cubic, periodic and stoichiometric cells of 174 atoms, with no surface and no hydrogen of their own. A learned potential cooled each from a melt, at 10 K/ps from 1,900 to 700 K, at no pressure. 1 more of this film's cells was dropped for beginning to crystallise. r²SCAN relaxed the cells to zero pressure, though a cube keeps a shear stress of about 1 GPa, and aged them: it put a vacancy (neutral, and +2) or a proton at each O, or a hydride beside each metal atom, relaxed, undid that and relaxed again, and kept any form that was over 0.04 eV lower with no O–O or metal–metal bond. A wider search can still find lower ones. A sputtered or ALD film isn't made so, and its structure may differ.", "known_errors": "Against PySCF's r²SCAN with all electrons in 11 small molecules, the gradients at In, Ga and Zn were on average 10 to 12% too small with the usual potentials, and 2 to 4% with semicore ones, which free the next s and p shells. With either they were about 4% too small at O, and 3% too large at H. In four cells of amorphous InGaZnO₄, semicore potentials raised In's by 10%, Ga's by 9% and Zn's by 4%. No value here is corrected for that. In five defects' cells with the usual potentials, a cutoff of 600 eV or four k-points moved an element's in r²SCAN by under 1% on average. No larger cell was tried, and no second code has repeated a film.", "lab_check": "Against seven measured couplings of Zn, Ga and O in crystalline oxides and hydroxides, r²SCAN's median miss was 20%, which misses our bar of 15%, LAK's 20% and HSE06's 18%. r²SCAN's were 20 to 26% too small at three Ga, 43% at the one Zn, and up to 17% too large at three O. With semicore potentials, which we tried afterwards, its median miss was 18%. We found none at In or H, or in a film.", "series": "Quadrupole couplings: added H atoms in amorphous In–Ga–Zn oxide (In:Ga:Zn = 4:1:1)", "cell": {"name": "cell 6, site 86", "atoms_with_no_defect": "In48 Ga12 Zn12 O102", "side_Å": 13.17, "film's_density_g/cm³": 6.37}, "charge": "+1", "hydrogen_is": "a hydroxyl", "atoms_within_4_Å_of_the_defect_or_described_below,_by_their_numbers_in_this_cell,_xyz_in_Å": "H 174: 0.00 0.00 0.00; O 147: 0.64 -0.58 0.44; Ga 52: 0.14 -0.25 2.28; O 115: 1.17 1.97 0.23; O 88: -1.18 0.99 1.75; Ga 53: 2.41 0.88 -0.60; In 45: 1.08 -2.24 -1.02; O 102: -2.46 0.63 -0.96; O 111: 2.28 -0.52 -1.84; O 152: -0.54 -1.85 -2.32; O 86: 0.02 1.74 -2.61; Zn 62: -0.61 -0.11 -3.14; In 19: -3.03 0.44 1.07; O 83: -0.77 -1.88 2.71; In 46: 0.11 3.25 -1.06; O 89: -0.06 -3.46 0.34; O 92: 1.86 -1.27 2.83; O 170: 2.69 -2.65 0.55; O 134: 3.86 0.44 0.49; In 25: 0.94 -3.14 2.19; O 136: 0.38 0.71 3.87", "nuclei": [{"nucleus": "²H of atom 174", "is": "a hydroxyl's H", "neighbours_(and_how_many_O_each_metal_has)": "nearest O at 0.971 and 2.30 Å; its O has Ga at 1.93 Å (5 O), In at 2.25 Å (6 O)", "C_Q_MHz": {"r²SCAN": 0.283, "LAK": 0.283, "HSE06": 0.285}, "η": {"r²SCAN": 0.08, "LAK": 0.08, "HSE06": 0.08}}, {"nucleus": "¹⁷O of atom 147", "is": "a hydroxyl's O", "neighbours_(and_how_many_O_each_metal_has)": "Ga at 1.93 Å (5 O), In at 2.25 Å (6 O); H at 0.971 Å", "from_the_defect_Å": 0.97, "in_the_perfect_film": "Ga at 1.83 Å (4 O), Ga at 2.07 Å (5 O), In at 2.26 Å (6 O), In at 2.45 Å (6 O)", "moved_from_there_Å": 0.73, "in_the_perfect_film_in_r²SCAN": {"C_Q_MHz": -3.58, "η": 0.63}, "C_Q_MHz": {"r²SCAN": -6.23, "LAK": -6.5, "HSE06": 6.3}, "η": {"r²SCAN": 0.99, "LAK": 0.89, "HSE06": 0.97}}, {"nucleus": "¹¹⁵In of atom 25", "is": "the most changed metal within 4 Å", "neighbours": "O at 2.07, 2.13, 2.17, 2.18, 2.33 and 2.45 Å; nearest metal Ga at 3.00 Å", "from_the_defect_Å": 3.94, "in_the_perfect_film": "O at 2.07, 2.08, 2.13, 2.14 and 2.25 Å; nearest metal Ga at 3.16 Å", "moved_from_there_Å": 0.16, "in_the_perfect_film_in_r²SCAN": {"C_Q_MHz": 332, "η": 0.21}, "C_Q_MHz": {"r²SCAN": 237, "LAK": 236, "HSE06": 248}, "η": {"r²SCAN": 0.99, "LAK": 0.99, "HSE06": 0.99}}], "other_atoms_within_4_Å": {"columns": "the atom (and its neighbours), its distance from the defect in Å, C_Q in MHz in the perfect film in r²SCAN, the same here in r²SCAN, LAK and HSE06, and η here in r²SCAN", "rows": ["Ga 52 (5 O, was 4 O) 2.29 16.7 17.5 17.5 18.2 0.47", "O 115 (In2Ga) 2.30 4.44 5.03 4.78 5.19 0.27", "O 88 (In2Ga) 2.33 5.28 3.95 3.65 4.14 0.14", "Ga 53 (4 O, was 5 O) 2.64 -17.7 17.3 17.4 17.7 0.80", "In 45 (6 O) 2.69 145 123 121 131 0.36", "O 102 (In2Ga) 2.71 3.77 3.38 3.19 3.47 0.37", "O 111 (In3Ga) 2.97 -2.33 -2.83 -2.70 -2.94 0.55", "O 152 (InZn2) 3.02 5.21 5.11 4.69 5.33 0.22", "O 86 (In3Zn) 3.14 -3.30 -3.11 -2.94 -3.20 0.51", "Zn 62 (4 O) 3.20 -18.7 -17.1 -17.3 -17.9 0.92", "In 19 (5 O) 3.24 83 114 114 119 0.74", "O 83 (In3Ga) 3.39 -2.38 -2.12 -2.02 -2.21 0.45", "In 46 (5 O) 3.42 305 276 271 292 0.27", "O 89 (In2Ga) 3.48 5.91 5.79 5.36 6.05 0.34", "O 92 (In3Ga, was In3) 3.62 4.06 -1.46 -1.30 -1.61 0.68", "O 170 (In4, was In3) 3.82 4.08 2.81 2.60 2.98 0.55", "O 134 (InGaZn, was InGaZn2) 3.91 1.54 -2.88 -2.70 -3.11 0.81", "O 136 (In2GaZn, was InGaZn) 3.96 -3.96 3.68 3.55 3.81 0.28"]}, "run_times": ["r²SCAN ground state, with core levels and field gradients, in VASP, 2 runs (174 to 175 atoms): 714 to 996 s each on 16 vCPUs (AMD EPYC).", "LAK ground state, with core levels and field gradients, in VASP (175 atoms): 913 s on 16 vCPUs (AMD EPYC).", "HSE06 ground state, with core levels and field gradients, in VASP (175 atoms): 2,986 s on 16 vCPUs (Intel Xeon)."]}